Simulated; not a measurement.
{"property": "adsorption energy", "adsorbate": "benzotriazole", "adsorbate_name": "benzotriazole", "adsorbate_formula": "C6H5N3", "surface": "bare CoSi₂(111), ending in a Si–Co–Si trilayer", "series": ["Adsorption of aromatic rings on bare CoSi₂(111), ending in a Si–Co–Si trilayer, changing the ring", "Adsorption of benzotriazole on bare silicides and aluminides, changing the compound"], "definition": "The energy of the slab with one adsorbate, less those of the relaxed clean slab and the free adsorbate, so that a negative one means binding. It has no zero-point, thermal or spin–orbit term.", "method": "Plane-wave PAW DFT in our DFT code, with a dipole correction and Gaussian smearing of 0.2 eV, extrapolated to none. r²SCAN+rVV10 relaxed the slabs at a cutoff of 570 eV with a shifted 3×3 mesh. rev-vdW-DF2 and vdW-DF2 each relaxed the lowest structure and its references again, with no search of its own (so a looser form may be lower in it) and with the slab scaled to its own lattice, at 510 eV (570 for vdW-DF2). VASP 6.6.1 repeated the main single points at 600 eV, from two starts of the spins and with a free moment. Its slabs had real-space projectors, and each of their starts began with a rough run in RPBE. The free adsorbate is in a box, at Γ with 0.01 eV of smearing, relaxed from a conformer that the learned potential OrbMol chose. Our DFT code's cutoffs are the middle of a smooth edge, and its single points have its search for lower electronic states. The slab's runs have no spin.", "slab": "The slab was cut from the bulk crystal, with 3 Si–Co–Si trilayers. The lowest is held at the bulk's places. Its cell has 54 Si and 27 Co, and one adsorbate on one side, which is 0.91 per nm².", "search": "The learned potential PET-MAD with D3 and another learned potential proposed poses from 240 starts and 64 further moves. DFT took a few steps in 10 trials, and went on to relax 2. The search was for the whole molecule, and didn't look for its reactions, whose products may lie much lower. Starts were put in contact, so a barrier may lie between the gas and a structure here.", "known_errors": "This sort of face wasn't checked against measurements. On others r²SCAN+rVV10 mostly bound small adsorbates too strongly, with mean errors of 23% for atoms, radicals and CO on bare metals, 31% for other molecules there and 41% on bare conducting compounds. Against the RPA on its own structures, on Cu, Ru, Mo and TiN, r²SCAN+rVV10 bound molecules more strongly by 0.42 eV on average (44%, in 38 cases), and atoms and radicals by 0.45 eV (12%, in 17). rev-vdW-DF2 did so by 21% and 13%. In 70 random cases, two searches that were at least as thorough as this one differed by over 0.05 eV in five (by up to 1.2 eV, or about 50%), and in a sixth only one of them found a minimum with the molecule whole. So a lower structure is missed in a few per cent or more. In 25 cases, 1.3 to 2 times the area moved the energy by 0.02 eV on average (1%), and 0.19 at most. On ten metallic faces two more held layers moved CO's and O's energies by 0.06 eV on average (2%), and by 0.13 at most.", "adsorption_energy_eV": {"r²SCAN+rVV10": -1.53, "rev-vdW-DF2": -1.24, "vdW-DF2": -0.51, "r²SCAN+rVV10 in VASP": -1.55}, "agreement": "The 3 functionals agree on the sign. They span 1.02 eV, or 67% of r²SCAN+rVV10's value.", "log10_of_the_desorption_rate_per_s": {"about": "Only an estimate, which takes the binding energy for the barrier. Its prefactor of 1e16 per second is assumed, and could be off by two or three powers of ten. Each 0.1 eV of error in the energy is about another, and r²SCAN+rVV10 mostly binds too strongly, so the true rate is probably higher, and may lie outside the range. A reaction may come first.", "150 °C": {"r²SCAN+rVV10": -2, "range_over_the_functionals": [-2, 10]}, "300 °C": {"r²SCAN+rVV10": 3, "range_over_the_functionals": [3, 12]}}, "in_r²SCAN+rVV10": {"geometry": {"about": "A bond here is a distance within 0.4 Å of the sum of two covalent radii, or 0.3 Å with H.", "binding": "1 of its N is bonded to 1 Co of the surface; 1 of its N is bonded to 1 Si of the surface.", "bonds_to_the_surface": {"adsorbate N (which had bonds to 2 N) to surface Co": {"ang": [1.87], "bond_index_ICOBI": [0.37]}, "adsorbate N (which had bonds to 1 C and 1 N) to surface Si": {"ang": [1.86], "bond_index_ICOBI": [0.56]}}, "height_of_its_lowest_N_over_the_outermost_Si_ang": 1.45, "its_most_changed_bonds_free_and_adsorbed_ang": {"N–N": [[1.288, 1.329], [1.359, 1.343]], "C–N": [[1.358, 1.368], [1.376, 1.369]]}, "largest_move_in_the_slab_but_for_H_ang": {"Co": 0.27}, "shortest_distance_to_its_periodic_images_ang": 7.17}, "parts_of_the_energy_eV": {"straining_the_slab": 0.39, "straining_the_adsorbate": 0.11, "joining_the_two_in_those_shapes": -2.03}, "rVV10's_term_within_the_whole_eV": -0.42, "bader_charges_e": {"net_on_the_adsorbate's_atoms": -0.33, "at_its_closest_bonds_before_and_after": {"adsorbate N (which had bonds to 2 N)": [-0.05, -0.2], "surface Co": [-1.02, -0.55], "adsorbate N (which had bonds to 1 C and 1 N)": [-0.53, -0.97], "surface Si": [0.41, 0.93]}}, "dipole_of_the_free_adsorbate_debye": 4.06, "work_function_clean_and_covered_eV": [5.33, 3.44], "d_band_centre_of_the_clean_site_from_the_fermi_level_eV": {"Co": -1.28}, "other_relaxed_structures": [{"binding": "2 of its N are each bonded to 1 Co and 1 Si of the surface.", "closest_bonds": ["adsorbate N (which had bonds to 2 N) to surface Si, 1.90 Å", "adsorbate N (which had bonds to 2 N) to surface Co, 2.06 Å"], "energy_from_the_same_zero_eV": -1.31}], "structure": {"about": "In Å, from the slab's nearest atom, with z along the outward normal.", "cell_ang": [[11.259, 0.0, 0.0], [-5.629, 9.75, 0.0], [0.0, 0.0, 29.0]], "adsorbate": ["C -0.01 0.76 5.19", "C -0.01 -0.48 5.84", "C -0.01 -1.68 5.14", "C -0.01 -1.59 3.76", "N 0.00 -2.52 2.76", "N 0.00 -1.93 1.55", "N 0.00 -0.61 1.76", "C 0.00 -0.34 3.10", "C -0.01 0.86 3.80", "H -0.01 1.66 5.78", "H -0.02 -0.51 6.92", "H -0.01 -2.64 5.65", "H 0.00 -3.53 2.78", "H -0.01 1.81 3.29"], "nearest_atoms_of_the_slab": ["Si 0.00 0.00 0.00", "Co 0.00 -2.37 -0.26", "Si 1.99 -3.49 0.12", "Si -1.99 -3.49 0.12", "Co -1.89 0.94 -0.64", "Co 1.89 0.94 -0.64", "Si -1.86 -1.27 -1.28", "Si 1.86 -1.27 -1.28", "Si 0.00 -4.49 -1.30", "Si -1.88 3.10 0.10"]}}, "as_the_other_functionals_relaxed_it": {"rev-vdW-DF2": {"lattice_longer_by_percent": 0.8, "bond_from_its_N_to_Co_ang": 1.88}, "vdW-DF2": {"lattice_longer_by_percent": 3.1, "bond_from_its_N_to_Co_ang": 1.95}}, "orbital_levels_from_the_vacuum_eV": {"about": "An empty level within 1.2 eV of the vacuum is left out.", "r²SCAN+rVV10": {"free_adsorbate": {"highest_filled": -6.32, "lowest_empty": -2.14}}}, "runs_below": "They are those on the slab with its adsorbate, and any that ran out of memory. The references' had like inputs, and are left out with their warnings. The first steps were stopped after six on purpose, which our DFT code can call a failure.", "run_times": ["relaxations with a learned potential, and not DFT (95 atoms): 55 s on one shared H100.", "search for poses with the learned potential PET-MAD-S 1.6.0 and D3 (95 atoms): 2,174 s on 16 vCPUs (AMD EPYC).", "r²SCAN+rVV10 first steps from several poses in our DFT code, 3 runs (95 atoms): 552 to 3,823 s each on 8 vCPUs (AMD EPYC, Intel Xeon).", "r²SCAN+rVV10 relaxation in our DFT code, 2 runs (95 atoms): 906 to 1,207 s each on 8 vCPUs (AMD EPYC, Intel Xeon).", "r²SCAN+rVV10 single point in our DFT code, 2 runs (95 atoms): 798 to 945 s each on 8 vCPUs (Intel Xeon).", "rev-vdW-DF2 relaxation in our DFT code (95 atoms): 641 s on 8 vCPUs (AMD EPYC).", "rev-vdW-DF2 single point in our DFT code (95 atoms): 169 s on 8 vCPUs (Intel Xeon).", "vdW-DF2 relaxation in our DFT code (95 atoms): 1,140 s on 8 vCPUs (AMD EPYC).", "vdW-DF2 single point in our DFT code (95 atoms): 284 s on 8 vCPUs (Intel Xeon)."]}